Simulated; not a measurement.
{"formula": "CaNi12", "space_group": "I4/mmm", "property": "magnetocrystalline anisotropy and orbital moments", "method": {"name": "r²SCAN with spin–orbit coupling, in the projected form, by second variation, summed by tetrahedra, without the spins' canting", "program": "dft", "known_error": "On 20 ferromagnetic metals in our tests, given their measured structures and orders, it had the measured easy direction for 16 and the anisotropy constant within a factor of two for 10, but another order can reverse its sign. r²SCAN has no unique form for spins that can tilt. On 60 random magnets with small cells, in the DFT code but with smearing, older PAW data and coarser k-meshes, the spin–orbit part in its multicollinear form, which we trust less, differed from the projected form's by a median of 21%, and had the other sign for 6."}, "notes": ["The anisotropy field is 2K/M, the magnetic hardness is √(K/μ₀M²), and the bound on the energy product is for a coercivity as large as that field.", "The anisotropy is for 0 K, and includes the dipolar energy. We haven't tested the orbital moments against measurements.", "An element's sites are numbered as they come in the structure.", "The remaining notes are on the crystal's structure and ground state.", "r²SCAN can give a metal moments that are too large, or that the real one lacks, and can choose the wrong order."], "structure": {"cell": {"a": 8.169, "c": 4.633}, "sites": [["Ca", "2a", 0, 0, 0], ["Ni", "8f", 0.25, 0.25, 0.25], ["Ni", "8i", 0.3564, 0, 0], ["Ni", "8j", 0.2722, 0.5, 0]], "relaxed_in": "r²SCAN", "starting_structure": "a calculated one from the Alexandria database"}, "values": {"anisotropy_constant_MJ_per_m3": 0.37, "anisotropy_energy_meV_per_magnetic_atom": 0.029, "easy_axis": "c", "direction_is_clear_of_the_k_point_error": true, "anisotropy_field_T": 1.5, "magnetic_hardness_parameter": 1.14, "bound_on_the_energy_product_kJ_per_m3": 70, "spin_magnetisation_T": 0.59, "orbital_moments_μB": {"spins along c": {"Ni1": 0.048, "Ni2": 0.053, "Ni3": 0.052}, "spins along a": {"Ni1": 0.047, "Ni2": 0.058, "Ni3": 0.052}}}, "ground_state": {"method": "r²SCAN", "program": "dft", "energy_above_hull_meV_per_atom": 43, "magnetic_order": "ferromagnetic"}, "notes_on_the_results": {"notes": ["Spin–orbit coupling is added to the collinear state by second variation. In r²SCAN the spin moments within atomic spheres are Ca −0.07, Ni1 0.71, Ni2 0.82, Ni3 0.72 μB.", "The easy axis is c. Spins at right angles to it, along a, cost 0.0294 meV per magnetic atom more, so K = 0.366 MJ/m³, to within about 0.045 from the k-points and how they are summed.", "In meV per magnetic atom, the energy along a less that along c is made of +0.0314 from spin–orbit coupling in second variation with smearing, −0.0024 from removing the smearing and +0.0004 from the dipolar fields between the atoms (without a sample's shape). Half the change in each element's spin–orbit energy is Ca +0.0002, Ni +0.0328. That splits what two elements cause together equally between them, and would add up to the first part if second order were exact.", "Orbital moments are means over a site's atoms, projected on orthogonalised (Löwdin) atomic orbitals, in second variation, and positive where parallel to the atom's spin.", "The dipolar part is summed over the spin density of the run without spin–orbit coupling. It leaves out each atom's field on itself, taking an atom to be all the points that lie nearest to it.", "In its projected form, r²SCAN sees the spin density only along the direction that is being tested, so a tilt of the spins away from that direction has no exchange field. Symmetry lets the spins cant when they lie along some of these directions. The projected form leaves out the energy of that canting, which can exceed the whole anisotropy, and reverse its sign.", "The finest k-mesh has 2,880 points. The directions' energies are summed on it by tetrahedra, which have no smearing but converge more slowly with the k-mesh. The density, the spin and orbital moments and the elements' shares have a Gaussian smearing of 0.1 eV. The PAW data and the cutoff, of 528 eV, are the defaults of the DFT code."]}, "run_times": {"this_property": ["r²SCAN single point (13 atoms, 360 k-points, spin-polarised): 67 s on 8 vCPUs (Intel Xeon).", "NumPy and SciPy, dipolar sum over the spin density: 13 s on 8 vCPUs (Intel Xeon).", "r²SCAN single point with force-theorem magnetic anisotropy, continued from the converged state (13 atoms, 360 k-points, 2,880-point k-mesh for the non-self-consistent bands, spin-polarised): 8.2 min on 8 vCPUs (Intel Xeon).", "Together these used 77 vCPU-minutes."]}}